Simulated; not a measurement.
{"formula": "BaSe2", "space_group": "C2/m", "property": "band gap", "method": {"name": "HSE06, without phonons or spin–orbit coupling, but for the values that name the coupling", "program": "dft", "known_error": "In our tests on 150 semiconductors to which it gave 1 to 4 eV, HSE06 missed the measured gap by 0.3 eV on average, and was up to about 1 eV too narrow in ionic ones."}, "notes": ["Coordinates of k are in the reciprocal axes of the conventional cell."], "values": {"band_gap_eV": 1.46, "gap_type": "direct", "valence_top_at": "zone-boundary point k = (0.5, 0.5, −0.5)", "conduction_bottom_at": "zone-boundary point k = (0.5, 0.5, −0.5)", "least_direct_gap_eV": 1.46, "band_gap_with_spin_orbit_eV": 1.45}, "structure": {"cell": {"a": 6.373, "b": 6.24, "c": 5.275, "beta": 114.93}, "sites": [["Ba", "2a", 0, 0, 0], ["Se", "4i", 0.4358, 0, 0.7467]], "relaxed_in": "r²SCAN+rVV10", "starting_structure": "a calculated one from the Alexandria database"}, "ground_state": {"method": "r²SCAN+rVV10", "program": "dft", "energy_above_hull_meV_per_atom": 45, "band_gap_eV": 0.96, "magnetic_order": "none"}, "notes_on_the_results": {"notes": ["The gap with spin–orbit coupling is HSE06's, less the 0.01 eV that the coupling takes from the gap in r²SCAN on this structure.", "The remaining notes are on the crystal's structure and ground state.", "The crystal's relaxation began in space group P-1 with 3 atoms in the primitive cell, and ended within 0.03 Å of the higher symmetry of space group C2/m.", "Another structure of this formula, a measured one (COD 7221479) in space group C2/c, lies 35 meV per atom below the crystal."]}, "run_times": {"this_property": ["HSE06 single point with band energies (3 atoms, 180 k-points, bands at 6 k-points): 16 s on 16 vCPUs (AMD EPYC).", "r²SCAN single point, 2 runs (3 atoms): 7 s (96 k-points) and 15 s (432 k-points) on 4 vCPUs (AMD EPYC).", "r²SCAN single point with band energies, 4 runs (3 atoms, 96 k-points): from 6 s (bands at 15 k-points) to 10 s (bands at 342 k-points) on 4 vCPUs (AMD EPYC), summing to 32 s.", "r²SCAN+SOC single point with band energies (3 atoms, 96 k-points, with a search for the band edges over many further k-points): 10 s on 16 vCPUs (AMD EPYC).", "Together these used 11 vCPU-minutes.", "Of these, the runs added for a study of the band edges with spin–orbit coupling (methods run: r²SCAN, r²SCAN+SOC) used 6.3 vCPU-minutes.", "A calculation may also rest on runs that weren't added for it."]}}